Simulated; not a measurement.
{"formula": "Fe3Ni2", "space_group": "R-3m", "property": "relaxed structure and formation energy", "method": {"name": "r²SCAN", "program": "dft", "known_error": "On magnetic metals in our tests, it missed measured formation enthalpies by 0.08 eV per atom and volumes by 2% on average. Its competing phases and elements may have used any of our builds. Put on one zero, their energies agreed within 0.13 meV per atom in nine of ten, but about one magnetic run in fifty ended in another state."}, "notes": ["A learned potential took the relaxation's first steps, and DFT finished it. No distortion of lower symmetry was looked for, except any that an order of spins or orbitals brings, so the crystal may be unstable against one.", "The hull is built from a list of measured and predicted phases of these elements, in the same method. Most of those were relaxed by a learned potential and then loosely by DFT, which in a few left the potential's cell as it was.", "In our tests the cohesive energies of 22 transition metals missed by 0.4 eV per atom on average, and a compound carries its elements' errors in proportion.", "The states at the Fermi level are averaged over about 0.1 eV.", "A label such as Fe1 counts that element's sites, in the structure's order.", "The formation energy is relative to ferromagnetic bcc Fe and ferromagnetic fcc Ni.", "r²SCAN puts the magnetic metals Cr, Fe and Co too low in energy beside many of their compounds, so one that has been made can seem unstable, most of all where that element is among its competing phases. In our tests, the formation energies of CoSb, Co₂P, Zr₂Co, HfCo₂, FeGe, FeSi and Cr₃Si lay about 0.1 to 0.2 eV per atom above measured ones, but those of Pt's alloys with Cr or Fe (CrPt₃, FePt, FePt₃ and Fe₃Pt) lay about as far below.", "r²SCAN can give a metal moments that are too large, or that the real one lacks, and can choose the wrong order."], "values": {"formation_energy_eV_per_atom": 0.016, "energy_above_hull_meV_per_atom": 105, "cohesive_energy_eV_per_atom": 4.64, "band_gap_eV": 0.0, "states_at_fermi_level_per_eV_per_atom": 1.0, "unenhanced_sommerfeld_coefficient_mJ_per_K2_per_mol_of_atoms": 2.37, "density_g_per_cm3": 8.29, "volume_Å3_per_atom": 11.41, "magnetic_order": "ferromagnetic", "kind_of_order_is_decided_in_this_method": true, "net_moment_μB_per_formula_unit": 9.92, "dimensions_of_bonding": 3, "is_polar": false, "nearest_neighbours_Å": {"Fe–Ni": 2.51}, "neighbours": {"Fe1": "6 Ni at 2.51 Å and 6 Fe at 2.53 Å [cuboctahedron]", "Fe2": "3 Ni at 2.51 Å and 9 Fe (6 at 2.53 and 3 at 2.59 Å) [cuboctahedron]", "Ni": "6 Fe at 2.51 Å and 6 Ni at 2.53 Å [cuboctahedron]"}, "lowest_mixture_of_other_formulas": [{"formula": "FeNi", "space_group": "P4/mmm", "share_of_atoms": 0.743, "formation_energy_eV_per_atom": -0.105, "structure_is_from": "the Materials Project"}, {"formula": "Fe8Ni", "space_group": "I4/mmm", "share_of_atoms": 0.257, "formation_energy_eV_per_atom": -0.044, "structure_is_from": "Alexandria"}], "energy_above_that_mixture_meV_per_atom": 105}, "measured": ["Measured on Fe0.6Ni0.4 (alloy, Fm-3m): saturation moment per atom 1.8 μB (experimental value quoted from Swartzendruber et al.).", "Measured on Fe0.6Ni0.4 (alloy, Fm-3m): saturation moment per atom 1.78 μB (magnetisation)."], "structure": {"cell": {"a": 2.53, "c": 30.892}, "sites": [["Fe", "3a", 0, 0, 0], ["Fe", "6c", 0, 0, 0.2013], ["Ni", "6c", 0, 0, 0.3995]], "relaxed_in": "r²SCAN", "before_relaxation": {"source": "a calculated one from the Alexandria database", "space_group": "R-3m", "cell": {"a": 2.527, "c": 31.122}, "sites": [["Fe", "3a", 0, 0, 0], ["Fe", "6c", 0, 0, 0.2012], ["Ni", "6c", 0, 0, 0.3995]]}}, "notes_on_the_results": {"notes": ["Another structure of this formula, one from the Materials Project in space group P4/mmm, lies 87 meV per atom below the crystal. That structure has a formation energy of −0.070 eV per atom and 11.4 Å³ per atom, and is listed with 10 atoms in its primitive cell. On its own mesh of k-points, that structure's gap is zero in r²SCAN."]}, "run_times": {"relaxation_and_ground_state": ["The learned potential PET-OMat, first guess at the structure, which DFT may not use (5 atoms): 8 s on 4 vCPUs (AMD EPYC).", "r²SCAN single point, 14 runs: from 6 s (5 atoms, 196 k-points, spin-polarised) to 33 s (10 atoms, 512 k-points, spin-polarised, light settings) on 4 vCPUs (AMD EPYC), summing to 4.2 min.", "r²SCAN single point, 5 runs (spin-polarised, light settings): from 9 s (10 atoms, 484 k-points) to 27 s (20 atoms, 400 k-points) on 16 vCPUs (AMD EPYC), summing to 75 s.", "r²SCAN relaxation, 5 runs (spin-polarised): from 10 s (5 atoms, 675 k-points, 6 steps) to 20 s (10 atoms, 336 k-points, 7 steps) on 16 vCPUs (AMD EPYC), summing to 64 s.", "r²SCAN single point with band energies (5 atoms, 1,600 k-points, bands at 438 k-points, spin-polarised): 14 s on 16 vCPUs (AMD EPYC).", "Together these used 58 vCPU-minutes."]}}